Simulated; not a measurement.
{"formula": "BaTaNiS3", "space_group": "P2_1/m", "property": "orbital make-up of the electronic states", "method": {"name": "r²SCAN, with Löwdin's projections of the states", "program": "our DFT code", "known_error": "In our tests on 61 crystals, our DFT code and VASP agreed within 0.05 eV on a centre and 1 point on a share nine times in ten, but another choice of orbitals often changes a share by 10 to 60% of itself, and typically moves a centre by 0.1 eV, or by 0.3 for an early metal's d and 0.7 for a metal's p."}, "notes": ["Our DFT code projects the states on free atoms' orbitals, made orthogonal by Löwdin's method, and our own script averages over energy, so counts and shares are approximate.", "A shell's centre is the mean energy of the middle 80% of its filled states, over all its element's atoms, and its marks are the means around their 10% and 90% points. Its count includes its share of the bonds, so a formally empty shell has one too.", "Energies are from the valence-band top, and states are counted down to −12 eV, or −17 for Ba 5p, Ta 5d and S 3p. A shell may have gaps between its marks, so its centre is a mean and needn't be a level. Weight in a distant band can pull a mark far out, and the centre too.", "The shares of the highest filled and the lowest empty state are means over any states that are degenerate with them. Those within 0.3 eV can differ, since a flatter band nearby can outweigh that state.", "The rest of the states lies in shells that aren't named, such as most elements' outer s, or in no orbital, as between the atoms. Most metals' empty p shells aren't projected on, so their neighbours' counts and shares take in part of that weight.", "The empty d shell of Ba is projected on for the shares, and not for the counts.", "The d shell of Ba is wide enough to take in part of the neighbours' states, so its weight in the filled states can be too high.", "These states are calculated without spin–orbit coupling, which would split Ba 5p and Ta 5d."], "caution": "The crystal's structure or ground state is in some doubt; see the notes after the results.", "values": {"filled_shells": {"Ba 5p": {"electrons_per_atom": 6.0, "centre_eV": -13.91, "lower_mark_eV": -15.2, "upper_mark_eV": -12.8}, "Ni 3d": {"electrons_per_atom": 8.9, "centre_eV": -1.86, "lower_mark_eV": -4.6, "upper_mark_eV": -0.5}, "Ta 5d": {"electrons_per_atom": 3.9, "centre_eV": null, "lower_mark_eV": null, "upper_mark_eV": -0.4}, "S 3p": {"electrons_per_atom": 4.8, "centre_eV": -4.78, "lower_mark_eV": -6.6, "upper_mark_eV": -2.1}}, "shares_within_0.3_eV_of_the_valence_band_top_percent": {"Ni 3d": 50, "S 3p": 22, "Ta 5d": 21, "Ba 5d": 3, "the rest": 4}, "shares_within_0.3_eV_of_the_conduction_band_bottom_percent": {"Ta 5d": 65, "Ni 3d": 12, "S 3p": 12, "Ba 5d": 4, "the rest": 8}, "shares_of_the_highest_filled_state_percent": {"Ni 3d": 53, "S 3p": 32, "Ta 5d": 9, "Ba 5d": 3, "the rest": 3}, "shares_of_the_lowest_empty_state_percent": {"Ta 5d": 63, "Ni 3d": 11, "S 3p": 10, "Ba 5d": 6, "the rest": 9}}, "structure": {"cell": {"a": 7.035, "b": 9.411, "c": 7.34, "beta": 104.98}, "sites": [["Ba", "2e", 0.0017, 0.25, 0.1393], ["Ba", "2e", 0.9844, 0.25, 0.616], ["Ni", "2e", 0.4262, 0.25, 0.9793], ["Ni", "2e", 0.4356, 0.25, 0.5188], ["Ta", "4f", 0.4998, 0.0038, 0.7822], ["S", "2e", 0.6121, 0.25, 0.2812], ["S", "2e", 0.6346, 0.25, 0.7976], ["S", "4f", 0.2352, 0.058, 0.9334], ["S", "4f", 0.2688, 0.0483, 0.4449]], "relaxed_in": "r²SCAN", "starting_structure": "a calculated one from the Alexandria database"}, "ground_state": {"method": "r²SCAN", "program": "our DFT code", "energy_above_hull_meV_per_atom": 104, "magnetic_order": "none"}, "notes_on_the_results": {"notes": ["Part of Ta 5d lies far down, among the s bands, which pull its lower mark down to −9.8 eV, and can pull its centre too, which comes out at −3.73 eV, so neither is given as a value.", "The highest energy at which Ba 5p holds most of the states is −13.21 eV, with no empty range between that and the next filled states.", "The remaining notes are on the crystal's structure and ground state.", "The crystal's relaxation began in space group Cmcm with 12 atoms in the primitive cell, and didn't keep that symmetry.", "In r²SCAN, a gap as narrow as this crystal's is often half the real one, or less."]}, "run_times": {"this_property": ["Our DFT code, r²SCAN single point with density of states, 2 runs (24 atoms, 60 k-points, 384-point k-mesh for the density of states): 3.0 to 3.2 min each on 16 vCPUs (Intel Xeon).", "Of these, the runs added for the analysis of the shells (methods run: r²SCAN) used 49 vCPU-minutes.", "A calculation may also rest on runs that weren't added for it."]}}